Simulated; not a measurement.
{"title": "Diffusion of Ca through θ-TaN, by Ta vacancies", "series": ["Ca in conducting nitrides, on a metal's site", "Guests in θ-TaN, on the Ta site"], "method": "Plane-wave PAW DFT in our DFT code, in a neutral periodic cell of the ideal crystal, of fixed size, at 0 K, with no zero-point energy or spin–orbit coupling. The learned potential PET-OMat-S 1.0 proposed starting structures, and gives none of the values. r²SCAN relaxed them with quicker settings: a 2×2×2 k-mesh, a smearing of 0.2 eV, coarser grids, larger cores for a host's late metals, and plane waves that fade out around 390 eV. r²SCAN's energies are single points at those structures, on a 6×6×6 mesh (interpolated from a coarser one) with that cutoff at 510 eV and a search for lower electronic and magnetic states, and are extrapolated from a smearing of 0.1 eV to none. PBEsol, RPBE and optB86b-vdW gave single points on the coarse mesh, with spin only where r²SCAN has moments and with those structures stretched to each one's own lattice, and take r²SCAN's correction for the mesh. Tantalum has 13 valence electrons.", "search": "The potential found 7 forms and tried 34 paths between them. r²SCAN then made 8 relaxations, screened the saddles that could matter by single points, and made 6 climbing-image elastic bands, from bent starts. No saddle's vibrations were calculated. The search allows one vacancy, within 5.2 Å of the guest, and at most one host atom on a wrong site, so it leaves out clusters of vacancies. This is diffusion through the perfect lattice, while in a real film grain boundaries are often much faster.", "definitions": "The migration barrier is the highest saddle of the lowest path found on which the guest can travel without end, over the defect's lowest form. The pair has to travel as a whole, so the vacancy must also get round the guest, or leave it and come back. A binding energy is positive where the two attract. The activation energies are the highest saddle over the lone guest on its site, with and without the cost of making the vacancy, and hold at low temperature while few guests are paired. But where a vacancy costs less than the binding energy, most guests on these sites are paired in equilibrium, so the one with equilibrium vacancies counts from the pair, and equals the migration barrier. Clusters aren't allowed for. A guest that prefers another sort of site has to pay that difference too. A removed host atom goes to a reservoir at either of two limits. Each is where the host meets that pure element (body-centred cubic Ta; N₂ gas) or, if that comes first, where the other element's vacancies cost nothing. Each method has its own limits, which are named as in r²SCAN. These are outer bounds, which ignore antisites, the host's other compounds and any that the guest would form. A relaxation volume is by how much the defect would swell the crystal at a fixed shape (which the bulk modulus also assumes), and directions are on the conventional cell's three axes.", "known_errors": "Against measurements, the main method's activation energies with equilibrium vacancies, taken at a pure element's chemical potential or midway between the two and not at these records' narrower limits, were 51% off on average (2.25 eV, and at worst 101% too high, for Mo in MoSi₂) for 10 cases in TiC, ZrC, NbC, NiAl, MoSi₂, TiSi₂, CoSi₂ and TiN, and 9 were too high. That misses our mark for the values. The other functionals erred alike. The cell's size and the search's limits explain a part. The rest, which wasn't tested, is probably that real samples are off stoichiometry, and diffuse by clusters of defects or along boundaries. So diffusion in a real film may be many decades faster. The barrier wasn't checked apart from the other terms. In tests, a final mesh 1.6 times as dense moved 9 barriers by 0.01 eV on average (0.4% of their size, and 0.03 eV at most), and 21 vacancies' formation energies by 0.03 eV on average (1.4% of their size, and 0.13 eV at most). Cells of twice the size moved 14 barriers by 0.09 eV on average (3.0% of their size, and 0.39 eV at most), and 12 vacancies' formation energies by 0.07 eV on average (2.3% of their size, and 0.29 eV at most). VASP in our DFT code's place moved 7 barriers by 0.01 eV on average (0.3% of their size, and 0.02 eV at most), and 4 vacancies' formation energies by 0.01 eV on average (0.3% of their size, and 0.02 eV at most). The search can miss a lower path or form. Of 53 routes that a test searched again, twice as hard and with other potentials, 4 ended with a saddle or a resting form over 0.1 eV lower, and 2 with one that much higher, by up to 23% of the barrier. Binding energies are less sure in proportion. The denser mesh moved 7 of them by 0.03 eV on average (9% of their size, and 0.06 eV at most), and the larger cells moved 10 by 0.04 eV (10%, and 0.14 eV at most).", "doubts": ["Some of these results are doubtful; see the notes after them."], "host": {"name": "θ-TaN", "structure": "WC type", "space_group": "P-6m2 (187)", "r²SCAN lattice constants, Å": [2.936, 2.936, 2.885], "r²SCAN bulk modulus, GPa": 357, "supercell": "128 sites, at least 11.54 Å from their images", "formation energy, eV per atom": {"r²SCAN": -1.33, "PBEsol": -1.33, "RPBE": -0.94, "optB86b-vdW": -1.33}, "r²SCAN mean Bader charges, e": {"Ta": 1.66, "N": -1.66}, "r²SCAN chemical potentials, in eV from the pure elements'": {"Ta-rich": {"Ta": 0.0, "N": -2.65}, "N-rich": {"Ta": -2.65, "N": 0.0}}}, "values": {"migration barrier, eV": {"r²SCAN": 3.99, "PBEsol": 3.86, "RPBE": 3.71, "optB86b-vdW": 3.8}, "vacancy's formation energy, eV": {"against pure Ta": {"r²SCAN": 3.66, "PBEsol": 3.68, "RPBE": 3.01, "optB86b-vdW": 3.66}, "Ta-rich": {"r²SCAN": 3.66, "PBEsol": 3.68, "RPBE": 3.01, "optB86b-vdW": 3.66}, "N-rich": {"r²SCAN": 1.0, "PBEsol": 1.01, "RPBE": 1.12, "optB86b-vdW": 0.99}}, "activation energy with equilibrium vacancies, eV": {"Ta-rich": {"r²SCAN": 6.66, "PBEsol": 6.69, "RPBE": 5.81, "optB86b-vdW": 6.61}, "N-rich": {"r²SCAN": 4.0, "PBEsol": 4.02, "RPBE": 3.92, "optB86b-vdW": 3.94}}, "binding energy of the lowest pair, eV": {"r²SCAN": 0.99, "PBEsol": 0.85, "RPBE": 0.91, "optB86b-vdW": 0.85}, "activation energy at a fixed concentration of vacancies, eV": {"r²SCAN": 3.0, "PBEsol": 3.01, "RPBE": 2.8, "optB86b-vdW": 2.94}, "r²SCAN binding energy of a pair 5.09 Å apart, partly with the quicker settings, eV": 0.05, "the path's highest hop that moves the guest": {"in which": "the guest moves 2.68 Å", "its top over the lowest pair, eV": {"r²SCAN": 1.1, "PBEsol": 1.1, "RPBE": 1.07, "optB86b-vdW": 1.1}}, "directions": "That barrier is for travel within the (0 0 1) plane or any equivalent. A vacancy that goes further than 5.2 Å from the guest wasn't tried, and might open more directions at that barrier.", "migration barrier in all three dimensions (an upper bound), eV": {"r²SCAN": 4.42, "PBEsol": 4.17, "RPBE": 4.06, "optB86b-vdW": 4.14}, "agreement": "r²SCAN, PBEsol, RPBE and optB86b-vdW put the migration barrier from 3.71 to 3.99 eV, a spread of 7% of r²SCAN's value."}, "rates": {"about": "Each is log₁₀ of a rate in s⁻¹, as ν exp(−E/kT) with that functional's energy. ν is 3.6 THz, the frequency in a sine-shaped well of the limiting hop's r²SCAN height, length and mass. That leaves out the entropy and the number of equivalent hops, which can add two or more decades, and an error of 0.1 eV is 0.75 decades at 400 °C.", "one pair's passages over the highest saddle": {"100 °C": {"r²SCAN": -41.4, "PBEsol": -39.5, "RPBE": -37.6, "optB86b-vdW": -38.7}, "400 °C": {"r²SCAN": -17.3, "PBEsol": -16.3, "RPBE": -15.2, "optB86b-vdW": -15.9}, "800 °C": {"r²SCAN": -6.2, "PBEsol": -5.6, "RPBE": -4.9, "optB86b-vdW": -5.3}}}, "the lowest form, in r²SCAN": {"form": "The guest is on a site of Ta, 0.13 Å from its centre. Empty site: Ta (2.8 Å from the guest).", "guest's nearest atoms' distances, Å": {"N": [2.27, 2.27, 2.32, 2.32, 2.39, 2.39], "Ta": [2.83, 2.88, 2.88, 2.92]}, "guest's Bader charge, e": 1.28, "guest's Bader volume, Å³": 10.0, "guest's moment, μB": 0.12, "relaxation volume, Å³": 0.0, "atoms around the guest (x y z from it, Å)": "N 1.51 -0.65 -1.56; N 1.51 -0.65 1.56; N -1.59 -0.78 -1.50; N -1.59 -0.78 1.50; N -0.05 1.87 -1.49; N -0.05 1.87 1.49; Ta 2.83 0.08 0.00; Ta -0.04 0.13 -2.87; Ta -0.04 0.13 2.87; Ta -1.55 -2.48 0.00; Ta -3.00 0.10 0.00; Ta 1.42 2.67 0.00; Ta -1.51 2.67 0.00"}, "the highest saddle, in r²SCAN": {"on a hop in which": "an atom of Ta moves 2.84 Å", "that atom's nearest atoms' distances, Å": {"N": [1.98, 1.98, 2.38, 2.38, 2.53, 2.53], "Ta": [2.51]}, "guest's nearest atoms' distances, Å": {"N": [2.27, 2.27, 2.32, 2.32, 2.39, 2.39], "Ta": [2.85, 2.88, 2.88, 2.92]}, "guest's Bader charge, e": 1.27, "guest's Bader volume, Å³": 9.9, "guest's moment, μB": 0.09, "relaxation volume, Å³": 2.8, "atoms around the guest (x y z from it, Å)": "N 1.51 -0.65 1.57; N 1.51 -0.66 -1.57; N -1.60 -0.77 -1.50; N -1.60 -0.77 1.50; N -0.03 1.86 -1.50; N -0.03 1.86 1.50; Ta 2.85 0.08 0.00; Ta -0.03 0.13 -2.88; Ta -0.03 0.13 2.88; Ta -1.58 -2.46 0.00; Ta -1.48 2.62 0.00; Ta -3.01 0.11 0.00; Ta 1.45 2.66 0.00"}, "path": {"about": "Energies here are r²SCAN's with the quicker settings, over form A, which is the lowest with the final ones. These hops can be repeated without end, and each round advances the guest by 2.54 Å along [1 -1 0] on average.", "forms": {"A": {"energy, eV": 0.0, "form": "The guest is on a site of Ta, 0.13 Å from its centre. Empty site: Ta (2.8 Å from the guest)."}, "B": {"energy, eV": 0.94, "form": "The guest is on a site of Ta, 0.01 Å from its centre. Empty site: Ta (5.1 Å from the guest)."}}, "hops": [{"from": "A", "to": "B", "in which": "an atom of Ta moves 2.84 Å", "top, eV": 3.91}, {"from": "B", "to": "A", "in which": "an atom of Ta moves 2.84 Å", "top, eV": 3.91}, {"from": "A", "to": "A", "in which": "an atom of Ta moves 2.81 Å", "top, eV": 3.11}, {"from": "A", "to": "A", "in which": "the guest moves 2.68 Å", "top, eV": 1.09}]}, "notes_on_the_results": {"doubts": ["The final run for the lone guest fell 0.12 eV into another electronic or magnetic state, and the atoms weren't relaxed again."]}, "run_times": ["r²SCAN relaxation of the perfect supercell, in our DFT code (128 atoms): 56 s on 16 vCPUs (AMD EPYC).", "r²SCAN single points at the full cutoff, on the fine mesh with a search for lower electronic states, and on the coarse mesh, in our DFT code, 2 runs (127 to 128 atoms): 532 to 1,585 s each on 16 vCPUs (AMD EPYC).", "single points in PBEsol, RPBE, optB86b-vdW, in our DFT code, 2 runs (127 to 128 atoms): 117 to 940 s each on 8 vCPUs (AMD EPYC).", "relaxations of a reference crystal or molecule in each functional, in our DFT code, 8 runs (1 to 4 atoms): 5 to 23 s each on 8 vCPUs (AMD EPYC).", "a search for forms and paths with the learned potential PET-OMat-S 1.0, which only proposes structures (127 atoms): 292 s on 8 vCPUs (AMD EPYC).", "a stretch of the search for the lowest path, which is many r²SCAN relaxations and elastic bands, in our DFT code (127 atoms): 137 s on one H100.", "r²SCAN single points at the full cutoff, on the fine mesh with a search for lower electronic states, and on the coarse mesh, in our DFT code, 5 runs (127 to 128 atoms): 91 to 158 s each on one H100.", "single points in PBEsol, RPBE, optB86b-vdW, in our DFT code, 2 runs (127 to 128 atoms): 34 to 107 s each on one H100.", "a search for single sites' forms with the learned potential PET-OMat-S 1.0, which only proposes structures, 2 runs (127 to 128 atoms): 67 to 508 s each on 4 vCPUs (AMD EPYC).", "r²SCAN relaxations of one site, in our DFT code, 2 runs (127 to 128 atoms): 92 to 99 s each on 8 vCPUs (AMD EPYC, Intel Xeon 6975P-C)."]}